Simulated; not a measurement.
{"formula": "Ni3Pt", "space_group": "Pmmn", "property": "magnetic ground state among collinear orders", "method": {"name": "r²SCAN", "program": "dft", "known_error": "On metals of V to Ni other than oxides and halides in our tests, it told rightly whether a magnet has a net moment or is an antiferromagnet in 82 of 96, made strong magnets' net moments 14% too large on average, and gave moments to 13 of 22 that have no magnetic order. Its competing phases and elements may have used one too. Put on one zero, their energies agreed within 0.13 meV per atom in nine of ten, but about one magnetic run in fifty ended in another state."}, "notes": ["The moments are spins alone, and a site's is that within a sphere whose radius is about 0.4 of its atom's shortest bond.", "A label such as Ni1 counts that element's sites, in the structure's order.", "The values with spin–orbit coupling rest on a further run, with no atom moved and the spins started along c. All the others leave it out.", "Moments that are too large can reverse the polarisation's sign, as they do in iron.", "In our tests r²SCAN made most magnetic metals' net moments too large, a few by over half. A weak moment can be several times too large, and even a large one may not be real."], "caution": "Some of these results are doubtful; see the notes after them.", "structure": {"origin_choice": 2, "cell": {"a": 4.186, "b": 5.132, "c": 4.428}, "sites": [["Ni", "2a", 0.25, 0.25, 0.1832], ["Ni", "4e", 0.25, 0.0003, 0.6683], ["Pt", "2b", 0.25, 0.75, 0.1645]], "relaxed_in": "r²SCAN", "starting_structure": "a calculated one from the Alexandria database"}, "values": {"magnetic_order": "ferromagnetic", "kind_of_order_is_decided_in_this_method": true, "net_moment_μB_per_formula_unit": 2.79, "magnetisation_T": 0.68, "site_moments_μB": {"Ni1": 0.86, "Ni2": 0.87, "Pt": 0.41}, "spin_polarisation_at_fermi_level_percent": -77, "with_spin_orbit": {"sizes_of_spin_moments_μB": {"Ni": 0.88, "Pt": 0.42}, "net_spin_moment_μB_per_formula_unit": 2.85}, "without_it_on_the_same_k_points": {"sizes_of_spin_moments_μB": {"Ni": 0.9, "Pt": 0.43}, "net_spin_moment_μB_per_formula_unit": 2.9}, "list_of_orders": [{"order": "parallel spins", "energy_meV_per_magnetic_atom": 0}, {"order": "spins opposed in all of the Ni1–Ni2 pairs at 2.50 Å, none at 2.54 Å and none at 2.62 Å", "energy_meV_per_magnetic_atom": 61}, {"order": "spins opposed in none of the Ni1–Ni2 pairs at 2.50 Å, half at 2.54 Å and none at 2.62 Å (0.2 μB on Pt)", "energy_meV_per_magnetic_atom": 63}, {"order": "spins opposed in none of the Ni1–Ni2 pairs at 2.50 Å, half at 2.54 Å and all at 2.62 Å (no moment on Pt)", "energy_meV_per_magnetic_atom": 73}]}, "measured": ["Measured on Ni0.75Pt0.25 (alloy): saturation moment per atom 0.44 μB."], "ground_state": {"method": "r²SCAN", "program": "dft", "energy_above_hull_meV_per_atom": 39}, "notes_on_the_results": {"notes": ["By their coarse meshes of k-points, the list's energies can be several meV off.", "The polarisation is averaged over about 0.1 eV, and is negative since it favours the minority spin.", "The crystal lies 39 meV per atom above another structure of this formula, one from the Materials Project in space group Pm-3m.", "This is the lowest state found from 26 collinear starts. The list's distances and energies, per Ni, are from rougher runs with fewer k-points, on the structure relaxed from parallel spins. With the two compared states relaxed and with the full k-points, the best other state lies 54 meV per Ni higher. The list leaves out further states, from +78 up."]}}